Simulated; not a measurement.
{"formula": "V2Cu3Ga8", "space_group": "I-43d", "property": "Bader charges", "method": {"name": "r²SCAN, with Bader's analysis of the density", "program": "our DFT code", "known_error": "In our tests on over 100 crystals, our DFT code's and VASP's mean charges of an element differed by 0.01 e in the median, and by about 0.3 e at most, in perchlorates, where our DFT code's match a calculation with all the electrons."}, "notes": ["A Bader charge is not an oxidation state: in a salt it's usually smaller, and in an alloy it also counts how the atoms share the space.", "Our own script averages the atoms' charges, and gives any maximum of the density on a bond between two like atoms of a non-metal or metalloid to those atoms.", "Electrons between the atoms, as in an electride, count as an atom's unless the density has a maximum there."], "values": {"mean_charges_e": {"V": 0.77, "Cu": -0.25, "Ga": -0.1}, "mean_basin_volumes_Å3": {"V": 10.9, "Cu": 13.5, "Ga": 17.2}}, "structure": {"cell": {"a": 11.697}, "sites": [["V", "16c", 0.012, 0.012, 0.012], ["Cu", "24d", 0.7558, 0, 0.25], ["Ga", "16c", 0.1367, 0.1367, 0.1367], ["Ga", "48e", 0.1159, 0.1201, 0.6261]], "relaxed_in": "r²SCAN", "starting_structure": "a calculated one from the Materials Project"}, "ground_state": {"method": "r²SCAN", "program": "our DFT code", "energy_above_hull_meV_per_atom": 0, "magnetic_order": "none"}, "run_times": {"this_property": ["Our DFT code, r²SCAN single point with Bader charges (52 atoms, 5×5×5 k-mesh): 67 s on 16 vCPUs (AMD EPYC)."]}}